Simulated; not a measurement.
{"formula": "La3RhAg2", "space_group": "Cmmm", "property": "Bader charges", "method": {"name": "r²SCAN, with Bader's analysis of the density", "program": "our DFT code", "known_error": "In our tests on over 100 crystals, our DFT code's and VASP's mean charges of an element differed by 0.01 e in the median, and by about 0.3 e at most, in perchlorates, where our DFT code's match a calculation with all the electrons."}, "notes": ["Sites are numbered by element in the order of the structure's list, and are given only where an element's atoms differ by 0.05 e or more.", "A Bader charge is not an oxidation state: in a salt it's usually smaller, and in an alloy it also counts how the atoms share the space.", "Our own script averages the atoms' charges, and gives any maximum of the density on a bond between two like atoms of a non-metal or metalloid to those atoms.", "Electrons between the atoms, as in an electride, count as an atom's unless the density has a maximum there."], "values": {"mean_charges_e": {"La": 1.27, "Rh": -1.66, "Ag": -1.08}, "charges_of_unlike_sites_e": {"Ag1": -1.01, "Ag2": -1.1, "Ag3": -1.1}, "mean_basin_volumes_Å3": {"La": 23.4, "Rh": 27.6, "Ag": 28.6}}, "structure": {"cell": {"a": 5.226, "b": 15.637, "c": 7.589}, "sites": [["La", "4k", 0, 0, 0.2387], ["La", "8n", 0, 0.3205, 0.2249], ["Rh", "4i", 0, 0.1451, 0], ["Ag", "2b", 0.5, 0, 0], ["Ag", "2c", 0.5, 0, 0.5], ["Ag", "4j", 0, 0.1637, 0.5]], "relaxed_in": "r²SCAN", "starting_structure": "a calculated one from the Alexandria database"}, "ground_state": {"method": "r²SCAN", "program": "our DFT code", "energy_above_hull_meV_per_atom": 47, "magnetic_order": "none"}, "run_times": {"this_property": ["Our DFT code, r²SCAN single point with Bader charges (12 atoms, 320 k-points): 17 s on 16 vCPUs (AMD EPYC)."]}}